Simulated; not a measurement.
{"property": "core-level binding energies and their shifts (XPS)", "surface": "bare CoSi₂(111), ending in a Si–Co–Si trilayer", "species": "Co2(CO)8 (dicobalt octacarbonyl), after a reaction on the surface. It is split into 2 × C4CoO4 (bonded to the surface's Co and Si). Within the adsorbate 1 Co–Co bond opened.", "structure_from": "r²SCAN+rVV10 in our DFT code relaxed it, after a search with a learned potential. That search was for the whole adsorbate and met this product on the way, so other products may lie lower, and the barrier to it wasn't calculated. In that functional it lies at -3.24 eV from the clean slab and the free adsorbate.", "slab": "The slab was cut from the bulk crystal, with 3 Si–Co–Si trilayers. The lowest is held at the bulk's places. Here its cell has 54 Si, 29 Co, 8 C and 8 O in all, on 1.10 nm², which makes 0.91 of the added species per nm².", "definition": "A binding energy is the energy that takes one electron out of that atom's core shell, with the other electrons relaxed and the nuclei held, as in the main line of an X-ray photoelectron spectrum (XPS). It counts from the Fermi level. For a shift from a gas, the clean face's work function is added. A shift is this line less the other, so that a positive one is a higher binding energy. Its initial-state part is the change in the depth of the shell's Kohn–Sham level without a hole, and its final-state part is the rest, which is negative where the hole is better screened. Satellites, multiplets and vibrations are left out.", "method": "Plane-wave PAW DFT in VASP 6.6.1, in r²SCAN, RPBE and PBEsol, all on that one structure, with a cutoff of 450 eV, real-space projectors, Gaussian smearing of 0.15 eV, a shifted 3×3 mesh, and the Coulomb kernel cut off across the vacuum. The PAW files are Si_GW, Co, C and O. Each energy is the difference of two self-consistent total energies, with and without the hole (ΔSCF). The hole is spherical and has no spin, and the rest of the core is frozen. The runs have no spin. The electron goes to the Fermi level. Our own classical correction, for a charge and its mirror image with the calculated dipole, takes out the repulsion of the hole's periodic images. Charges are Bader's, from critic2, and count the hole's own. They're only a rough guide to a shift, since a hole makes its atom's basin swell, and the border between two atoms of one element moves easily. So a species' gain of Bader electrons overstates what the hole draws from the slab, most of all where its atom is bonded to the surface. A bond here is a distance within about 0.4 Å of the sum of two covalent radii.", "scale": "The calculation gives only differences, so each functional is made to match one measured line of each element, which no shift depends on: Co 2p3/2 at 778.06 eV from the Fermi level in CoTe₂ (as given by Shelke et al., 2025); O 1s at 539.9 eV in H2O gas (as given by Ozaki et al., 2016); C 1s at 290.84 eV in CH4 gas (as given by Wang and Chong, 2025); Si 2p3/2 at 107.1 eV in SiH4 gas (our estimate from the 107.3 eV that Ozaki et al., 2016 give for Si 2p, which we take for the doublet's centre).", "known_errors": "Our lab check was on faces of metals, clean and with atoms or small molecules. r²SCAN missed 19 measured shifts of the substrate's own top atoms by 0.07 eV on average, or 20% of their mean size (RPBE by 0.06 eV and PBEsol by 0.06 eV), and by 0.1 at most, and had the right sign in 15 of the 15 of 0.2 eV or more. It missed 34 binding energies by 0.20 eV on average, or 0.05% (RPBE by 0.26 eV and PBEsol by 0.27 eV), and by 0.7 at most. In a change of those from one species or surface to another it missed by 0.29 eV, or 23% of the changes' mean size. That met our own marks. It had no case like this one, with such a species on this sort of substrate, so these values' errors may be larger. A transition metal's own line in a compound is less sure: r²SCAN missed 6 measured shifts of Ti, Cr, Fe and Co between gases by 0.45 eV on average, or 18% (HSE06 by 0.30 eV). The scale of Co is set in a metallic crystal, and carries over to other materials less well. On such scales r²SCAN's binding energies of gases were off from measurements by -0.1 to +0.1 eV for Sn, -1.2 to -0.3 eV for Ti, -1.1 to -0.3 eV for Cr, +0.3 to +0.4 eV for Fe and +0.2 to +0.9 eV for Co (at most 0.3%), and no other element was tested. A distance between such a line and another element's has that error too, and shifts between like compounds should be surer. On the molecules by which we chose the PAW files, r²SCAN's shifts differed on average from those of all-electron PySCF, whose whole core relaxes, by 0.04 eV for Co (5%; 2 molecules; 0.17 eV in the final-state part alone), 0.03 eV for O (2%; 8 molecules; 0.05 eV in the final-state part alone), 0.05 eV for C (1%; 10 molecules; 0.03 eV in the final-state part alone) and 0.18 eV for Si (7%; 6 molecules; 0.11 eV in the final-state part alone). In tests on Al, Cu or Ru, a line moved by 0.02 eV on average and 0.07 at most with the holes twice as far apart, at the same coverage (6 holes, in PBEsol); by 0.01 eV on average and 0.02 at most with a finer k-mesh (6 holes, in PBEsol); by 0.04 eV on average and 0.14 at most with a cutoff of 600 eV and exact projectors (6 holes, in r²SCAN). At the top of a tall species the holes' distance moved one by 0.11 eV. No thicker slab of a metal was tested. No shift of a surface species from a free molecule was checked against measurements, and such a one also has the error of the face's vacuum level. The lines are for this coverage, and include the field of the species in the other cells. In three PBEsol tests outside metals, a quarter of the coverage moved a line by 0.14 to 0.37 eV, or 14 to 27% of the species' change to the vacuum level. A line also depends on its structure: bonds 0.02 Å shorter moved one molecule's Hf 4f by 0.22 eV.", "substrate": {"about": "Its own lines are of a hole in a supercell of 81 atoms of the bulk crystal, at the slab's calculated lattice. The scales' crystals have lattices of their own, so even a pure metal's line can differ a little from the one that sets its scale.", "binding_energy_eV": {"Co 2p3/2": {"r²SCAN": 778.54, "RPBE": 778.61, "PBEsol": 778.59}, "Si 2p3/2": {"r²SCAN": 99.39, "RPBE": 99.5, "PBEsol": 99.58}}, "clean_face's_work_function_eV": {"r²SCAN": 5.29, "RPBE": 5.06, "PBEsol": 5.2}, "work_function_with_the_species_in_r²SCAN_eV": 5.21}, "lines": [{"line": "Co 2p3/2", "atom": "Co1", "which_is": "Co in C4CoO4, bonded to 4 C, and to Si of the surface", "atoms_like_it_with_itself": 1, "bond_lengths_ang": {"C": [1.75, 1.78, 1.79, 2.02], "surface Si": [2.28]}, "height_over_the_clean_face's_outermost_heavy_atom_ang": 2.1, "binding_energy_eV": {"r²SCAN": 779.67, "RPBE": 779.7, "PBEsol": 779.7}, "shifts": [{"from": "the substrate's own line", "eV": {"r²SCAN": 1.13, "RPBE": 1.1, "PBEsol": 1.11}, "initial-state_part_in_r²SCAN_eV": 1.05, "final-state_part_in_r²SCAN_eV": 0.08}, {"from": "free Co2(CO)8's Co bonded to 5 C and Co", "eV": {"r²SCAN": -2.33, "RPBE": -2.37, "PBEsol": -2.37}, "initial-state_part_in_r²SCAN_eV": -0.21, "final-state_part_in_r²SCAN_eV": -2.12}], "in_r²SCAN": {"bader_charge_without_and_with_the_hole_e": [0.38, 0.29], "species'_gain_of_bader_electrons_with_the_hole": 0.8, "correction_for_the_hole's_images_already_included_eV": -0.01}}, {"line": "Co 2p3/2", "atom": "Co2", "which_is": "Co in C4CoO4, bonded to 4 C, and to Si of the surface", "atoms_like_it_with_itself": 1, "bond_lengths_ang": {"C": [1.76, 1.78, 1.8, 1.83], "surface Si": [2.46]}, "height_over_the_clean_face's_outermost_heavy_atom_ang": 2.2, "binding_energy_eV": {"r²SCAN": 780.23, "RPBE": 780.24, "PBEsol": 780.23}, "shifts": [{"from": "the substrate's own line", "eV": {"r²SCAN": 1.69, "RPBE": 1.63, "PBEsol": 1.64}, "initial-state_part_in_r²SCAN_eV": 1.69, "final-state_part_in_r²SCAN_eV": 0.0}, {"from": "free Co2(CO)8's Co bonded to 5 C and Co", "eV": {"r²SCAN": -1.77, "RPBE": -1.84, "PBEsol": -1.83}, "initial-state_part_in_r²SCAN_eV": 0.43, "final-state_part_in_r²SCAN_eV": -2.2}], "in_r²SCAN": {"bader_charge_without_and_with_the_hole_e": [0.46, 0.34], "species'_gain_of_bader_electrons_with_the_hole": 0.88, "correction_for_the_hole's_images_already_included_eV": -0.01}}, {"line": "O 1s", "atom": "O3", "which_is": "O in C4CoO4, bonded to C, and to Si of the surface", "atoms_like_it_with_itself": 1, "bond_lengths_ang": {"C": [1.27], "surface Si": [1.8]}, "height_over_the_clean_face's_outermost_heavy_atom_ang": 1.6, "binding_energy_eV": {"r²SCAN": 532.21, "RPBE": 532.17, "PBEsol": 532.3}, "shifts": [{"from": "free Co2(CO)8's O bonded to C (the mean of 6 such atoms, at 540.09 eV in r²SCAN, which lie from 539.95 to 540.16)", "eV": {"r²SCAN": -2.59, "RPBE": -2.62, "PBEsol": -2.58}, "initial-state_part_in_r²SCAN_eV": -0.04, "final-state_part_in_r²SCAN_eV": -2.55}], "in_r²SCAN": {"bader_charge_without_and_with_the_hole_e": [-1.32, -0.83], "species'_gain_of_bader_electrons_with_the_hole": 0.82, "correction_for_the_hole's_images_already_included_eV": 0.0}}, {"line": "C 1s", "atom": "C4", "which_is": "C in C4CoO4, bonded to O and Co, and to Co and Si of the surface", "atoms_like_it_with_itself": 1, "bond_lengths_ang": {"O": [1.27], "Co": [1.83], "surface Co": [1.82], "surface Si": [2.12]}, "height_over_the_clean_face's_outermost_heavy_atom_ang": 1.3, "binding_energy_eV": {"r²SCAN": 285.46, "RPBE": 285.41, "PBEsol": 285.63}, "shifts": [{"from": "free Co2(CO)8's C bonded to O and Co (the mean of 6 such atoms, at 293.79 eV in r²SCAN, which lie from 293.64 to 293.86)", "eV": {"r²SCAN": -3.03, "RPBE": -2.95, "PBEsol": -2.94}, "initial-state_part_in_r²SCAN_eV": 0.42, "final-state_part_in_r²SCAN_eV": -3.45}], "in_r²SCAN": {"bader_charge_without_and_with_the_hole_e": [0.43, -0.28], "species'_gain_of_bader_electrons_with_the_hole": 1.07, "correction_for_the_hole's_images_already_included_eV": 0.0}}, {"line": "C 1s", "atom": "C5", "which_is": "C in C4CoO4, bonded to O and Co, and to Co of the surface", "atoms_like_it_with_itself": 1, "bond_lengths_ang": {"O": [1.18], "Co": [2.02], "surface Co": [1.84]}, "height_over_the_clean_face's_outermost_heavy_atom_ang": 1.6, "binding_energy_eV": {"r²SCAN": 285.73, "RPBE": 285.65, "PBEsol": 285.87}, "shifts": [{"from": "free Co2(CO)8's C bonded to O and Co (the mean of 6 such atoms, at 293.79 eV in r²SCAN, which lie from 293.64 to 293.86)", "eV": {"r²SCAN": -2.76, "RPBE": -2.71, "PBEsol": -2.7}, "initial-state_part_in_r²SCAN_eV": 0.06, "final-state_part_in_r²SCAN_eV": -2.82}], "in_r²SCAN": {"bader_charge_without_and_with_the_hole_e": [0.71, 0.0], "species'_gain_of_bader_electrons_with_the_hole": 1.03, "correction_for_the_hole's_images_already_included_eV": 0.0}}, {"line": "O 1s", "atom": "O6", "which_is": "O in C4CoO4, bonded to C", "atoms_like_it_with_itself": 1, "bond_lengths_ang": {"C": [1.18]}, "height_over_the_clean_face's_outermost_heavy_atom_ang": 2.3, "binding_energy_eV": {"r²SCAN": 531.04, "RPBE": 531.0, "PBEsol": 531.15}, "shifts": [{"from": "free Co2(CO)8's O bonded to C (the mean of 6 such atoms, at 540.09 eV in r²SCAN, which lie from 539.95 to 540.16)", "eV": {"r²SCAN": -3.76, "RPBE": -3.79, "PBEsol": -3.73}, "initial-state_part_in_r²SCAN_eV": -1.13, "final-state_part_in_r²SCAN_eV": -2.63}], "in_r²SCAN": {"bader_charge_without_and_with_the_hole_e": [-1.17, -0.76], "species'_gain_of_bader_electrons_with_the_hole": 0.91, "correction_for_the_hole's_images_already_included_eV": 0.0}}, {"line": "O 1s", "atom": "O7", "which_is": "O in C4CoO4, bonded to C", "atoms_like_it_with_itself": 6, "bond_lengths_ang": {"C": [1.15]}, "height_over_the_clean_face's_outermost_heavy_atom_ang": 2.8, "binding_energy_eV": {"r²SCAN": 532.62, "RPBE": 532.55, "PBEsol": 532.67}, "shifts": [{"from": "free Co2(CO)8's O bonded to C (the mean of 6 such atoms, at 540.09 eV in r²SCAN, which lie from 539.95 to 540.16)", "eV": {"r²SCAN": -2.18, "RPBE": -2.24, "PBEsol": -2.21}, "initial-state_part_in_r²SCAN_eV": -0.15, "final-state_part_in_r²SCAN_eV": -2.03}], "in_r²SCAN": {"bader_charge_without_and_with_the_hole_e": [-1.16, -0.72], "species'_gain_of_bader_electrons_with_the_hole": 0.8, "range_of_the_like_atoms'_initial-state_shifts_from_this_one_eV": [-0.12, 0.36], "correction_for_the_hole's_images_already_included_eV": -0.02}}, {"line": "C 1s", "atom": "C8", "which_is": "C in C4CoO4, bonded to O and Co", "atoms_like_it_with_itself": 2, "bond_lengths_ang": {"O": [1.14], "Co": [1.79]}, "height_over_the_clean_face's_outermost_heavy_atom_ang": 3.0, "binding_energy_eV": {"r²SCAN": 286.14, "RPBE": 285.97, "PBEsol": 286.19}, "shifts": [{"from": "free Co2(CO)8's C bonded to O and Co (the mean of 6 such atoms, at 293.79 eV in r²SCAN, which lie from 293.64 to 293.86)", "eV": {"r²SCAN": -2.36, "RPBE": -2.4, "PBEsol": -2.38}, "initial-state_part_in_r²SCAN_eV": -0.26, "final-state_part_in_r²SCAN_eV": -2.1}], "in_r²SCAN": {"bader_charge_without_and_with_the_hole_e": [1.01, 0.38], "species'_gain_of_bader_electrons_with_the_hole": 0.86, "range_of_the_like_atoms'_initial-state_shifts_from_this_one_eV": [0.0, 0.1], "correction_for_the_hole's_images_already_included_eV": -0.01}}, {"line": "C 1s", "atom": "C9", "which_is": "C in C4CoO4, bonded to O and Co", "atoms_like_it_with_itself": 4, "bond_lengths_ang": {"O": [1.14], "Co": [1.78]}, "height_over_the_clean_face's_outermost_heavy_atom_ang": 3.5, "binding_energy_eV": {"r²SCAN": 286.63, "RPBE": 286.41, "PBEsol": 286.64}, "shifts": [{"from": "free Co2(CO)8's C bonded to O and Co (the mean of 6 such atoms, at 293.79 eV in r²SCAN, which lie from 293.64 to 293.86)", "eV": {"r²SCAN": -1.87, "RPBE": -1.95, "PBEsol": -1.93}, "initial-state_part_in_r²SCAN_eV": 0.31, "final-state_part_in_r²SCAN_eV": -2.18}], "in_r²SCAN": {"bader_charge_without_and_with_the_hole_e": [1.05, 0.41], "species'_gain_of_bader_electrons_with_the_hole": 0.93, "range_of_the_like_atoms'_initial-state_shifts_from_this_one_eV": [-0.1, 0.01], "correction_for_the_hole's_images_already_included_eV": -0.01}}, {"line": "Si 2p3/2", "atom": "Si10", "which_is": "surface Si bonded to 3 Co and 3 Si, and to O and C of the species", "atoms_like_it_with_itself": 1, "bond_lengths_ang": {"Co": [2.21, 2.23, 2.33], "Si": [2.5, 2.55, 2.55], "species O": [1.8], "species C": [2.12]}, "height_over_the_clean_face's_outermost_heavy_atom_ang": -0.2, "binding_energy_eV": {"r²SCAN": 100.14, "RPBE": 100.16, "PBEsol": 100.23}, "shifts": [{"from": "the substrate's own line", "eV": {"r²SCAN": 0.75, "RPBE": 0.66, "PBEsol": 0.65}, "initial-state_part_in_r²SCAN_eV": 0.6, "final-state_part_in_r²SCAN_eV": 0.15}], "in_r²SCAN": {"bader_charge_without_and_with_the_hole_e": [1.14, 0.25], "correction_for_the_hole's_images_already_included_eV": 0.0}}, {"line": "Co 2p3/2", "atom": "Co11", "which_is": "surface Co bonded to 7 Si, and to C of the species", "atoms_like_it_with_itself": 2, "bond_lengths_ang": {"Si": "2.28 to 2.73", "species C": [1.84]}, "height_over_the_clean_face's_outermost_heavy_atom_ang": -0.2, "binding_energy_eV": {"r²SCAN": 778.89, "RPBE": 778.91, "PBEsol": 778.91}, "shifts": [{"from": "the substrate's own line", "eV": {"r²SCAN": 0.35, "RPBE": 0.31, "PBEsol": 0.32}, "initial-state_part_in_r²SCAN_eV": 0.5, "final-state_part_in_r²SCAN_eV": -0.15}], "in_r²SCAN": {"bader_charge_without_and_with_the_hole_e": [-0.58, -0.4], "range_of_the_like_atoms'_initial-state_shifts_from_this_one_eV": [0.0, 0.15], "correction_for_the_hole's_images_already_included_eV": 0.0}}, {"line": "Si 2p3/2", "atom": "Si12", "which_is": "surface Si bonded to 3 Co and 2 Si, and to Co of the species", "atoms_like_it_with_itself": 1, "bond_lengths_ang": {"Co": [2.24, 2.26, 2.28], "Si": [2.54, 2.57], "species Co": [2.28]}, "height_over_the_clean_face's_outermost_heavy_atom_ang": 0.0, "binding_energy_eV": {"r²SCAN": 99.06, "RPBE": 99.18, "PBEsol": 99.29}, "shifts": [{"from": "the substrate's own line", "eV": {"r²SCAN": -0.33, "RPBE": -0.32, "PBEsol": -0.29}, "initial-state_part_in_r²SCAN_eV": -0.24, "final-state_part_in_r²SCAN_eV": -0.09}], "in_r²SCAN": {"bader_charge_without_and_with_the_hole_e": [0.56, -0.39], "correction_for_the_hole's_images_already_included_eV": 0.0}}, {"line": "Si 2p3/2", "atom": "Si13", "which_is": "surface Si bonded to 3 Co and 3 Si, and to Co of the species", "atoms_like_it_with_itself": 1, "bond_lengths_ang": {"Co": [2.24, 2.3, 2.31], "Si": [2.57, 2.59, 2.62], "species Co": [2.46]}, "height_over_the_clean_face's_outermost_heavy_atom_ang": 0.1, "binding_energy_eV": {"r²SCAN": 99.08, "RPBE": 99.2, "PBEsol": 99.33}, "shifts": [{"from": "the substrate's own line", "eV": {"r²SCAN": -0.31, "RPBE": -0.29, "PBEsol": -0.24}, "initial-state_part_in_r²SCAN_eV": -0.11, "final-state_part_in_r²SCAN_eV": -0.2}], "in_r²SCAN": {"bader_charge_without_and_with_the_hole_e": [0.51, -0.37], "correction_for_the_hole's_images_already_included_eV": 0.0}}], "agreement_of_the_functionals": {"shifts_whose_sign_they_agree_on": 15, "shifts_whose_sign_they_disagree_on": 0, "their_mean_span": "0.06 eV, or 3% of the shifts' mean size"}, "clean_face's_top_atoms'_binding_energies_in_r²SCAN_eV": ["Si bonded to 3 Co and 3 Si, 0.0 Å deep: 98.54", "Co bonded to 7 Si, 0.7 Å deep: 778.24", "Si bonded to 4 Co and 3 Si, 1.4 Å deep: 99.23", "Si bonded to 4 Co, 2.9 Å deep: 99.33"], "structure": {"about": "In Å, with z along the outward normal. The atoms with lines are numbered, and the rest of the species and the slab's nearest atoms follow.", "cell_ang": [[11.259, 0.0, 0.0], [-5.629, 9.75, 0.0], [0.0, 0.0, 23.0]], "atoms": ["Co1 0.00 0.00 0.00", "Co2 2.83 -4.84 0.07", "O3 0.14 -5.73 -0.52", "C4 1.24 -5.15 -0.79", "C5 -0.16 -1.94 -0.52", "O6 -0.26 -2.89 0.18", "O7 0.24 2.80 0.67", "C8 -1.51 -0.34 0.88", "C9 2.06 -3.91 1.38", "Si10 -0.13 -5.73 -2.30", "Co11 0.01 -1.36 -2.26", "Si12 0.06 0.92 -2.09", "Si13 3.88 -5.66 -2.00", "O -2.43 -0.62 1.49", "C 0.13 1.71 0.32", "C 1.54 -0.39 0.80", "O 2.52 -0.59 1.35", "C 4.46 -4.19 0.48", "O 5.44 -3.80 0.89", "O 1.65 -3.42 2.32", "C 2.87 -6.46 0.77", "O 2.81 -7.45 1.32", "Co 1.89 -4.58 -2.39", "Co -1.81 -4.54 -3.11", "Co 0.05 -7.80 -3.11", "Co 1.92 1.93 -2.85", "Co 5.66 -4.58 -2.82", "Co -1.85 1.92 -2.77", "Si 2.05 -2.37 -2.00", "Si -1.98 -2.49 -2.25", "Si 0.12 -3.42 -3.34", "Si 1.83 -0.27 -3.52", "Si -1.82 -0.26 -3.49", "Si -1.93 -6.77 -3.69", "Si 0.02 3.00 -3.55", "Si 1.97 -6.66 -3.40", "Si 3.74 -3.54 -3.53", "Si -0.07 -1.37 -4.99", "Si 5.64 -2.41 -2.16", "Si 1.81 -4.62 -4.95", "Si 7.58 -5.62 -2.28", "Si 3.83 0.87 -2.28"]}, "run_times": ["the ground state of a slab in VASP, in PBEsol and then RPBE and then r²SCAN (99 atoms): 1,989 s on 16 vCPUs (Intel Xeon).", "a core hole of a slab in VASP, in PBEsol and then RPBE and then r²SCAN, 13 runs (99 atoms): 1,152 to 2,707 s each on 16 vCPUs (AMD EPYC, Intel Xeon)."]}